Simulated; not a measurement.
{"formula": "NaAsSe2", "space_group": "Pc", "property": "band gap", "method": {"name": "HSE06, without phonons or spin–orbit coupling, but for the values that name the coupling", "program": "dft", "known_error": "In our tests on 150 semiconductors to which it gave 1 to 4 eV, HSE06 missed the measured gap by 0.3 eV on average, and was up to about 1 eV too narrow in ionic ones."}, "notes": ["Coordinates of k are in the reciprocal axes of the conventional cell."], "structure": {"cell": {"a": 11.676, "b": 5.906, "c": 11.849, "beta": 90.71}, "sites": [["Na", "2a", 0, 0.003, 0], ["Na", "2a", 0.2439, 0.4865, 0.4927], ["Na", "2a", 0.5002, 0.0234, 0.4734], ["Na", "2a", 0.7409, 0.0273, 0.237], ["As", "2a", 0.2296, 0.0413, 0.7749], ["As", "2a", 0.4779, 0.407, 0.7401], ["As", "2a", 0.7316, 0.4268, 0.9641], ["As", "2a", 0.9801, 0.4852, 0.789], ["Se", "2a", 0.0146, 0.0835, 0.7495], ["Se", "2a", 0.2508, 0.015, 0.9711], ["Se", "2a", 0.2654, 0.449, 0.7423], ["Se", "2a", 0.4889, 0.0144, 0.723], ["Se", "2a", 0.516, 0.4747, 0.9411], ["Se", "2a", 0.7493, 0.0345, 0.9868], ["Se", "2a", 0.768, 0.4734, 0.7605], ["Se", "2a", 0.9901, 0.4951, 0.4854]], "relaxed_in": "r²SCAN+rVV10", "starting_structure": "a measured one from the Crystallography Open Database"}, "values": {"band_gap_eV": 1.8, "gap_type": "direct", "valence_top_at": "zone-boundary point k = (0.5, 0.5, 0)", "conduction_bottom_at": "zone-boundary point k = (0.5, 0.5, 0)", "least_direct_gap_eV": 1.8, "band_gap_with_spin_orbit_eV": 1.76}, "measured": ["The measured optical gap is about 1.87 eV, from a Tauc plot that assumes a direct gap, at room temperature, by diffuse reflectance, on a powder, taken here to be of the form with space group Pc (He et al., arXiv:2111.13725, 2021).", "A measured optical gap includes the effect of vibrations, which usually narrow it, by as much as 1 eV in the widest gaps. The exciton's binding lowers it too, and only some calculations include that. It can lie above a calculated one where the gap is indirect or forbidden, or where it is read from a Tauc plot, which depends on the kind of transition that is assumed.", "Measured: band gap 1.87 eV (gamma, monoclinic Pc, powder, 300 K, diffuse reflectance).", "Measured: band gap 1.75 eV (powder, optical absorption edge)."], "ground_state": {"method": "r²SCAN+rVV10", "program": "dft", "energy_above_hull_meV_per_atom": 0, "band_gap_eV": 1.34, "magnetic_order": "none"}, "notes_on_the_results": {"notes": ["The gap with spin–orbit coupling is HSE06's, less the 0.04 eV that the coupling takes from the gap in r²SCAN on this structure."]}, "run_times": {"this_property": ["HSE06 single point with band energies (32 atoms, 8 k-points, bands at 4 k-points): 82 s on 32 vCPUs (AMD EPYC).", "r²SCAN single point (32 atoms, 12 k-points): 37 s on 4 vCPUs (AMD EPYC).", "r²SCAN single point (32 atoms, 60 k-points): 30 s on 16 vCPUs (AMD EPYC).", "r²SCAN single point with band energies, 2 runs (32 atoms, 12 k-points): 20 s (bands at 10 k-points) and 43 s (bands at 46 k-points) on 16 vCPUs (AMD EPYC).", "r²SCAN+SOC single point with band energies (32 atoms, 12 k-points, with a search for the band edges over many further k-points): 7.7 min on 16 vCPUs (AMD EPYC).", "Together these used 3.2 vCPU-hours.", "Of these, the runs added for a study of the band edges with spin–orbit coupling (methods run: r²SCAN, r²SCAN+SOC) used 2.5 vCPU-hours.", "A calculation may also rest on runs that weren't added for it."]}}